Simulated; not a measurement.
{"formula": "LuOI", "space_group": "P4/nmm", "property": "large polarons", "method": {"name": "r²SCAN+rVV10, by Fröhlich's model and Feynman's solution of it, from the band masses, the Born charges and the vibrations at Γ, with the response to a field in r²SCAN", "program": "dft", "known_error": "In our tests on six simple semiconductors and halides, the electrons' coupling lay within 20% of the value that follows from measurements in five (listed by Devreese, arXiv:cond-mat/0004497) and was half of it in CuCl (whose measured phonon we took from memory), and holes, edges of d or f bands and compounds of Pb, Bi or Po weren't tested."}, "notes": ["Spin–orbit coupling is left out. Where an edge is made of the levels of I, other than s levels, it can change that carrier's mass severalfold, and the other values change with the mass.", "Masses are in electron masses, at the polar phonons' energy from each band edge, and α is the Fröhlich coupling. The model leaves out short-range forces, which can trap a carrier whatever its α.", "Here k is in the reciprocal vectors of the cell that is given.", "The remaining notes are on the crystal's structure and ground state.", "The gap in r²SCAN+rVV10 is typically 20 to 30% too narrow, by our tests.", "With spin–orbit coupling a gap in r²SCAN+rVV10 is usually too narrow, so it needn't be nearer the real one than the gap without."], "structure": {"origin_choice": 2, "cell": {"a": 3.842, "c": 9.159}, "sites": [["Lu", "2c", 0.25, 0.25, 0.116], ["O", "2a", 0.75, 0.25, 0], ["I", "2c", 0.25, 0.25, 0.6788]], "relaxed_in": "r²SCAN+rVV10", "starting_structure": "a measured one from the Crystallography Open Database"}, "values": {"electron_frohlich_coupling": 5.7, "electron_polaron_binding_meV": null, "electron_polaron_mass_m_e": null, "hole_frohlich_coupling": 3.26, "hole_polaron_binding_meV": 90, "hole_polaron_mass_m_e": 1.9, "mean_longitudinal_polar_phonon_meV": 26}, "ground_state": {"method": "r²SCAN+rVV10", "program": "dft", "energy_above_hull_meV_per_atom": 0, "magnetic_order": "none"}, "notes_on_the_results": {"notes": ["ε∞ is 4.61 and ε₀ is 13.2, and 1/ε∞ − 1/ε₀, as a mean over directions, is 0.135. The longitudinal polar modes that screen most lie between 9 and 68 meV. One mean stands for them only roughly.", "Electrons, at M: the conductivity mass is 2.2, and α uses ⟨√m⟩² = 2.9, over 2 bands. Summed over the polar modes, α is 5.70, and with a mean phonon of 26 meV the length √(ħ/2mω) is 7.1 Å. The polaron is bound by 166 meV, and its mass is 14. The bands' mixing, which is left out, would make the polaron heavier. By direction and band, the masses run from about 1.5 to 6.2 or more, so one mass stands for them only roughly. The polaron's binding and mass count as no value, since so strongly coupled a carrier may well trap itself and hop, which a large polaron's model doesn't describe.", "Holes, at a point near k = (0.38, 0, 0): the conductivity mass is 0.63, and α uses ⟨√m⟩² = 0.98. Summed over the polar modes, α is 3.26, and with a mean phonon of 26 meV the length √(ħ/2mω) is 12.1 Å. The polaron is bound by 90.2 meV, and its mass is 1.9. With the band's anisotropy, the coupling adds to the polaron's mass, to first order, as α = 5.08 would in a round band. By direction and band, the masses run from about 0.24 to 3.6 or more, so one mass stands for them only roughly.", "Each band within 0.12 eV of an edge is calculated out to 0.4 Å⁻¹ from it, and interpolated smoothly between the calculated directions. The conductivity mass is from the carriers' mean squared speed in those bands, by Boltzmann's weights. Their kT is set to two fifths of the phonons' energy, so that a parabolic band's current would be carried at that energy.", "For the coupling and the range of masses, a band is taken as a parabola in each direction, which understates α and the polaron's mass where it flattens further out. Where it doesn't reach the phonons' energy, the parabola is fitted where it comes nearest to that, and is rough. In the coupling, a split-off band counts by its Boltzmann factor at 300 K, or is left out if it's over 0.04 eV away and flat in some direction. A polaron's mass is the conductivity mass times the factor that Feynman's whole solution gives for the ellipsoid that best fits its band."]}, "run_times": {"this_property": ["r²SCAN+rVV10 finite-difference Γ-point phonons with their ground state (6 atoms, 72 k-points): 16 s on 16 vCPUs (AMD EPYC).", "r²SCAN DFPT permittivity and Born charges with their ground state (6 atoms, 72 k-points, further k-points of its own for the field's response): 30 s on 4 vCPUs (AMD EPYC).", "r²SCAN+rVV10 single point with band energies, 5 runs (6 atoms, 72 k-points): from 5 s (bands at 5 k-points) to 11 s (bands at 98 k-points) on 4 vCPUs (AMD EPYC), summing to 35 s.", "Together these used 8.6 vCPU-minutes."]}}